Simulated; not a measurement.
{"formula": "NdCo3Ga2", "space_group": "P6/mmm", "property": "magnetic ground state among collinear orders", "method": {"name": "r²SCAN", "program": "our DFT code", "known_error": "On metals of V to Ni other than oxides and halides in our tests, it told rightly whether a magnet has a net moment or is an antiferromagnet in 82 of 96, made strong magnets' net moments 14% too large on average, and gave moments to 13 of 22 that have no magnetic order. Its competing phases and elements may have used any of our builds. Put on one zero, their energies agreed within 0.13 meV per atom in nine of ten, but about one magnetic run in fifty ended in another state."}, "notes": ["The moments are spins alone, and a site's is that within a sphere whose radius is about 0.4 of its atom's shortest bond.", "A label such as Nd1 counts that element's sites, in the structure's order.", "Nd is calculated as trivalent, with its 4f electrons held in the core, so their moment and levels are left out. Its PAW file is pslibrary's, regenerated with an added f projector that was set by agreement with VASP.", "r²SCAN puts the magnetic metals Cr, Fe and Co too low in energy beside many of their compounds, so one that has been made can seem unstable, most of all where that element is among its competing phases.", "Plain r²SCAN's moments in the antiferromagnetic metals that we tested were about right where the measured ones are large, but 1 to 2 μB too high where those are about 2 μB or less. Plain r²SCAN also gives moments, small or large, to many metals that have no magnetic order."], "caution": "Some of these results are doubtful; see the notes after them.", "structure": {"cell": {"a": 8.914, "c": 4.014}, "sites": [["Nd", "1a", 0, 0, 0], ["Nd", "2d", "1/3", "2/3", 0.5], ["Co", "3f", 0.5, 0, 0], ["Co", "6l", 0.1836, 0.3672, 0], ["Ga", "6k", 0.3064, 0, 0.5]], "relaxed_in": "r²SCAN", "starting_structure": "a calculated one from the Materials Project"}, "values": {"magnetic_order_without_4f_moments": "antiferromagnetic", "kind_of_order_is_decided_in_this_method": true, "net_moment_without_4f_moments_μB_per_formula_unit": 0.0, "site_moments_without_4f_moments_μB": {"Nd1": [0.17, -0.17], "Co1": [1.85, -1.85], "Co2": [1.24, -1.24]}, "list_of_orders": [{"order": "the ground state's order (spins opposed in none of the Co1–Co2 pairs at 2.46 Å, none of the Co2–Co2 pairs at 2.82 Å and all of the Co1–Co1 pairs at 3.97 Å)", "energy_meV_per_magnetic_atom": -17.1}, {"order": "parallel spins (0.8 to 1.7 μB on Co)", "energy_meV_per_magnetic_atom": 0}, {"order": "spins opposed in 1/3 of the Co1–Co2 pairs at 2.46 Å, 2/3 of the Co2–Co2 pairs at 2.82 Å and all of the Co1–Co1 pairs at 3.97 Å", "energy_meV_per_magnetic_atom": 17.8}]}, "ground_state": {"method": "r²SCAN", "program": "our DFT code", "energy_above_hull_meV_per_atom": 145}, "notes_on_the_results": {"notes": ["By their coarse meshes of k-points, the list's energies can be several meV off.", "Another structure of this formula, one from the Materials Project in space group P6/mmm too but with its atoms arranged differently, lies 27 meV per atom below the crystal.", "Spins are parallel out to 2.83 Å, and opposed in half of the Co2–Co2 pairs at 4.01 Å and in all of the Co1–Co1 pairs at 4.01 Å. The spins form alternating (001) layers, 4.0 Å apart.", "This is the lowest state found from 40 collinear starts. The list's distances and energies, per Co, are from rougher runs with fewer k-points, on the structure relaxed from parallel spins. With the two compared states relaxed and with the full k-points, this state lies 21 meV per Co below parallel spins. The list leaves out further states, from +24 up."]}}